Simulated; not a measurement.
{"step": "Si–Si + H₂ → Si–H + H–Si", "site": "a vacancy of O", "place": "5.6 Å into the amorphous SiO₂ from interface 1, the Si face, (0001), of 4H-SiC under SiO₂", "stack": "SiO₂ on the polar faces of 4H-SiC (model 3)", "series": ["the step Si–Si + H₂ → Si–H + H–Si, at the O vacancy of amorphous SiO₂ in a stack of SiO₂ on the polar faces of 4H-SiC (model 3), by its depth at interface 1, the Si face, (0001), of 4H-SiC under SiO₂"], "model": "The clean cell has 280 atoms and is 11.1 × 11.1 Å in the plane. It repeats 15 Å of 4H-SiC and 12 Å of amorphous SiO₂, with no vacuum. In the plane the 4H-SiC has r²SCAN's lattice constant (a = 3.078 Å). The film is one small, fully bonded network of about 2.2 g/cm³, which stands in for the glass. Interface 1 has 11 Si–O bonds to the film, with one C adatom on a hollow between three Si (the H3 site). Interface 2 has six C–Si and three C–O bonds to the film. The cell is one of 48 networks that were annealed by switching bonds under a model of springs, with eight H atoms on chosen sorts of site. The learned potential PET-MAD relaxed the lowest, and r²SCAN chose among eight for a low energy, a clean gap, a small field in the channel and a usual density. The cell was aged until 47 anneals and pushes with PET-MAD proposed nothing that r²SCAN put 0.01 eV lower. r²SCAN then relaxed its atoms and its period. A real interface has many local structures, and this is only one.", "method": "Plane-wave PAW DFT in our DFT code, with waves that fade out about a cutoff of 510 eV and end at 561, the one k-point (¼, ¼, ¼) and 0.01 eV of Gaussian smearing. A model of springs sketched routes for this step, with its possible partners and the sides from which they meet. A learned potential followed those, and proposed 4 routes. The meta-GGA r²SCAN took a single point at each one's top, and relaxed the ends of each, with all atoms free in a fixed lattice. It ran a climbing-image nudged elastic band of five inner images on 3 of them, and the one with about the lowest top is given, with a preference for the named bonds and for low ends. The screened hybrid HSE06 then relaxed that route's ends and band again. The values in the double range-separated hybrid HISS are single points on HSE06's structures. The values in r²SCAN+rVV10 and the GGA RPBE are single points on r²SCAN's structures. The periodic images of each stage's fitted dipole are removed by this study's own model of layered dielectrics. Every functional's start, top and end were solved with a search for lower electronic states. This is one step at one site of one model, and another mechanism can be lower. The energies have no vibrations, tunnelling or temperature.", "known_errors": "Against 10 measured activation energies of H₂'s reaction with dangling bonds and of the H's loss, with zero-point terms, HSE06 was 0.35 eV off on average (16% of their size). That missed our marks, but beat predicting no change between like cases. The others' mean misses were: HISS 0.36 eV (17%), r²SCAN 0.39 eV (18%). At the Si and Ge of a channel, its barriers counted from H₂ in the gas were on average 0.33 eV too low (21%), and its energies to free an H atom 0.48 eV too high (18%). Some of the measured barriers count from H₂ dissolved in the oxide, which could move that first error by 0.1 eV (6%) either way. Those are all in Si, SiGe, SiC or SiO₂, and no other material's, passivant's or step's energy was checked. In 162 cases drawn at random, a wider search from another seed found a top over 0.1 eV lower in r²SCAN for 11, by up to 1.05 eV (65% of its barrier). In 124 cases, VASP's r²SCAN barrier on the same structures differed by 0.01 eV on average (0.9%). A site alone was relaxed once from the clean stack's structure, with no search for lower forms. ", "notes": ["In HSE06 and r²SCAN an atom over 5 Å away moves by over 0.4 Å between the ends, so the energies may include a change in the stack itself."], "conventions": "The reaction energy is the end's less the start's. Each is this route's own local minimum, with the reactants or the products side by side, and their lowest form can lie well under it. Atoms keep their numbers in the clean stack, but for added ones and the site's own H, which follow those, and z runs across the layers. Each near atom is given in one periodic image, so a bond may cross the cell's edge. An IAO charge is an atom's charge in our DFT code's intrinsic atomic orbitals.", "bonds_in_HSE06": {"broken": ["Si192–Si214", "H281–H282"], "formed": ["Si192–H281", "Si214–H282"]}, "barrier_eV": {"HSE06": 1.91, "HISS": 1.95, "r²SCAN": 1.93, "r²SCAN+rVV10": 1.94, "RPBE": 2.19}, "reverse_barrier_eV": {"HSE06": 3.41, "HISS": 3.73, "r²SCAN": 3.33, "r²SCAN+rVV10": 3.3, "RPBE": 3.06}, "reaction_energy_eV": {"HSE06": -1.49, "HISS": -1.78, "r²SCAN": -1.4, "r²SCAN+rVV10": -1.35, "RPBE": -0.87}, "eV over the neutral site alone and H₂ in the gas": {"start": {"HSE06": 0.03, "HISS": 0.01, "r²SCAN": -0.02, "r²SCAN+rVV10": -0.12, "RPBE": 0.16}, "top": {"HSE06": 1.94, "HISS": 1.96, "r²SCAN": 1.91, "r²SCAN+rVV10": 1.83, "RPBE": 2.34}, "end": {"HSE06": -1.46, "HISS": -1.77, "r²SCAN": -1.42, "r²SCAN+rVV10": -1.47, "RPBE": -0.71}}, "agreement_of_the_functionals": {"spread_of_the_barrier": "0.28 eV, or 15% of HSE06's barrier", "all_give_the_reaction_energy_one_sign": true}, "paths": {"HSE06": {"distance_along_it_angstrom": [0.0, 1.21, 3.02, 5.11, 6.85, 8.06, 9.56], "uncorrected_energy_eV": [0.0, 0.01, 0.31, 0.88, 1.91, -0.85, -1.49], "lengths_angstrom": {"Si192–Si214": [2.57, 2.57, 2.58, 2.59, 3.03, 3.49, 3.9], "Si192–H281": [3.93, 4.24, 3.11, 2.15, 1.69, 1.46, 1.46], "Si214–H282": [5.12, 5.28, 4.24, 2.94, 2.1, 1.44, 1.46], "H281–H282": [0.74, 0.74, 0.74, 0.74, 0.94, 1.75, 2.15]}}, "r²SCAN": {"distance_along_it_angstrom": [0.0, 0.92, 2.41, 4.4, 6.22, 7.61, 9.03], "uncorrected_energy_eV": [0.0, 0.03, 0.29, 0.91, 1.93, -0.9, -1.4], "lengths_angstrom": {"Si192–Si214": [2.56, 2.56, 2.57, 2.58, 3.01, 3.53, 3.9], "Si192–H281": [3.64, 3.85, 3.14, 2.2, 1.69, 1.46, 1.46], "Si214–H282": [5.29, 5.19, 4.38, 3.01, 2.09, 1.44, 1.46], "H281–H282": [0.74, 0.74, 0.74, 0.74, 0.95, 1.86, 2.18]}}}, "hydrogen's_vibrations_in_r²SCAN": {"moving_atoms_with_all_others_held": ["H281", "H282"], "harmonic_modes_per_cm": {"start": [80, 173, 244, 247, 319, 4412], "top": ["1067i", 559, 1086, 1178, 1835, 2059], "end": [799, 816, 870, 907, 2332, 2371], "H₂ in the gas": [4437]}, "zero_point_energy_to_add_eV": {"barrier": {"H": 0.077, "D": 0.054}, "top_over_H₂_in_the_gas": {"H": 0.14, "D": 0.1}, "reverse_barrier": {"H": -0.085, "D": -0.06}, "reaction_energy": {"H": 0.162, "D": 0.115}}}, "rates": {"about": "Estimates as (kT/h) exp(−barrier/kT), with any zero-point term above, and with no entropy or tunnelling. They are for atoms that already lie as at that end, so the supply of a reactant isn't in them. A barrier under 0.15 eV has none, nor has a path with no top between its ends, or an end that is held or that lies over a dip. The isotope ratio is from the harmonic partition functions of the modes above. An error of 0.1 eV is a factor of 18 at 125 °C, and of 6 at 400 °C.", "forward at 125 °C": {"log10_per_second": {"HSE06": -12.2, "HISS": -12.7, "r²SCAN": -12.5, "r²SCAN+rVV10": -12.6, "RPBE": -15.8}, "spread_in_decades": 3.6, "rate_over_that_with_D_for_every_moving_H": 1.4}, "forward at 400 °C": {"log10_per_second": {"HSE06": -1.7, "HISS": -2.0, "r²SCAN": -1.9, "r²SCAN+rVV10": -2.0, "RPBE": -3.8}, "spread_in_decades": 2.1, "rate_over_that_with_D_for_every_moving_H": 1.7}, "reverse at 125 °C": {"log10_per_second": {"HSE06": -29.2, "HISS": -33.2, "r²SCAN": -28.2, "r²SCAN+rVV10": -27.8, "RPBE": -24.7}, "spread_in_decades": 8.5, "rate_over_that_with_D_for_every_moving_H": 2.2}, "reverse at 400 °C": {"log10_per_second": {"HSE06": -11.7, "HISS": -14.1, "r²SCAN": -11.1, "r²SCAN+rVV10": -10.9, "RPBE": -9.1}, "spread_in_decades": 5.0, "rate_over_that_with_D_for_every_moving_H": 1.8}}, "electrons_in_HSE06": {"gap of 4H-SiC, eV": 3.13, "start": {"iao_charges": {"H281": 0.0, "H282": 0.0, "Si192": 1.39, "Si214": 1.4}, "localised orbitals over the valence edge of 4H-SiC": [{"eV": -1.61, "spin": "both", "filling": 1.0, "largest_shares": {"Si192": 0.16, "Si214": 0.15, "O240": 0.06, "O234": 0.06}}]}, "top": {"iao_charges": {"H281": -0.03, "H282": 0.06, "Si192": 1.61, "Si214": 1.19}, "localised orbitals over the valence edge of 4H-SiC": [{"eV": 0.39, "spin": "both", "filling": 1.0, "largest_shares": {"Si214": 0.29, "H282": 0.17, "H281": 0.16, "O238": 0.07}}]}, "end": {"iao_charges": {"H281": -0.17, "H282": -0.22, "Si192": 1.57, "Si214": 1.6}}}, "ends_in_HSE06": {"start": [{"atom": "H281", "bonds_angstrom": {"H282": 0.744}}, {"atom": "H282", "bonds_angstrom": {"H281": 0.744}}, {"atom": "Si192", "bonds_angstrom": {"O240": 1.622, "O234": 1.641, "O230": 1.654, "Si214": 2.57}, "bond_angles_degrees": [101.1, 102.3, 103.2, 104.3, 109.4, 135.2]}, {"atom": "Si214", "bonds_angstrom": {"O243": 1.642, "O238": 1.649, "O219": 1.658, "Si192": 2.57}, "bond_angles_degrees": [106.3, 106.5, 106.7, 107.5, 108.8, 120.4]}], "end": [{"atom": "H281", "bonds_angstrom": {"Si192": 1.457}}, {"atom": "H282", "bonds_angstrom": {"Si214": 1.455}}, {"atom": "Si192", "bonds_angstrom": {"H281": 1.457, "O230": 1.613, "O240": 1.617, "O234": 1.63}, "bond_angles_degrees": [107.2, 107.6, 108.5, 110.8, 111.1, 111.4]}, {"atom": "Si214", "bonds_angstrom": {"H282": 1.455, "O238": 1.634, "O243": 1.635, "O219": 1.645}, "bond_angles_degrees": [105.3, 106.3, 107.5, 108.0, 114.3, 114.9]}]}, "near_atoms_in_HSE06_angstrom": {"start": {"H282": [4.35, 0.41, -0.05], "H281": [3.71, 0.04, -0.15], "Si192": [0.13, -0.48, 1.38], "Si214": [-1.65, 0.86, 0.09], "O243": [-1.6, 0.94, -1.55], "O234": [0.94, 0.69, 2.19], "O230": [1.3, -1.57, 0.96], "O249": [1.61, 2.29, 0.23], "O240": [-0.8, -1.31, 2.42], "O229": [0.79, -2.03, -1.94], "O279": [1.86, 0.4, -2.16], "Si213": [1.38, 2.2, 1.84], "O238": [-1.62, 2.39, 0.7], "Si208": [1.13, -0.82, -2.95], "O259": [-2.58, -1.76, -0.99], "O219": [-3.12, 0.19, 0.48], "O267": [0.25, 3.26, 2.28], "Si218": [-3.52, -1.38, 0.3], "Si198": [-2.38, 1.66, -2.78], "Si216": [-0.98, 3.75, 1.34], "Si212": [-2.01, -2.28, 2.83], "Si205": [2.26, -2.86, 1.25], "O270": [-3.21, -2.05, 1.75], "Si211": [0.29, -3.52, -2.38], "Si195": [2.72, 3.24, -0.49], "O246": [3.65, -2.74, 0.43], "O265": [-3.11, 2.94, -2.07], "O250": [4.12, 3.11, 0.32], "O227": [-5.04, -1.88, -0.06], "O252": [5.28, 2.14, 2.55]}, "top, those over 0.1 Å from the start": {"H282": [0.0, 0.0, 0.0], "H281": [0.87, -0.34, -0.11], "Si192": [0.35, -0.61, 1.47], "Si214": [-1.86, 0.96, 0.13], "O243": [-1.73, 0.97, -1.54], "O234": [1.07, 0.64, 2.19], "O230": [1.41, -1.83, 1.34], "O238": [-1.94, 2.54, 0.65], "O219": [-3.37, 0.28, 0.42], "O267": [0.15, 3.12, 2.16], "Si218": [-3.62, -1.32, 0.29], "Si216": [-1.06, 3.74, 1.26], "Si205": [2.33, -3.14, 1.43], "O270": [-3.25, -1.95, 1.75], "O246": [3.69, -2.94, 0.6]}, "end, those over 0.1 Å from the start": {"H282": [-1.18, 0.51, 0.79], "H281": [0.34, -0.89, 0.24], "Si192": [0.62, -0.91, 1.67], "Si214": [-2.22, 1.2, 0.03], "O243": [-1.82, 1.04, -1.55], "O234": [1.18, 0.54, 2.16], "O230": [1.78, -1.99, 1.95], "O249": [1.7, 2.18, 0.13], "O240": [-0.68, -1.35, 2.52], "Si213": [1.37, 2.08, 1.72], "O238": [-2.21, 2.74, 0.58], "O259": [-2.7, -1.61, -1.01], "O219": [-3.63, 0.39, 0.29], "O267": [0.01, 2.89, 2.0], "Si218": [-3.66, -1.25, 0.26], "Si198": [-2.49, 1.71, -2.85], "Si216": [-1.1, 3.75, 1.2], "Si212": [-2.04, -2.16, 2.84], "Si205": [2.46, -3.38, 1.57], "O270": [-3.14, -1.74, 1.73], "O246": [3.75, -3.07, 0.66], "O265": [-3.18, 3.0, -2.14], "O227": [-5.1, -1.96, 0.02], "O252": [5.13, 2.13, 2.57]}}, "other_routes_in_r²SCAN": ["Its top lies 0.07 eV over the given one's.", "Its top lies 0.15 eV over the given one's."], "run_times": ["r²SCAN relaxation in our DFT code (280 atoms): 40 s on 16 vCPUs (AMD EPYC).", "r²SCAN single point with a search for lower states in our DFT code, 5 runs (279 to 281 atoms): 90 to 414 s each on 16 vCPUs (AMD EPYC, Intel Xeon, Intel Xeon 6975P-C).", "sketches of the reaction's routes from a model of springs: 4 s on 2 vCPUs (AMD EPYC).", "searches for saddles and their ends with a learned potential, and not DFT (281 atoms): 101 s on one shared H100.", "r²SCAN single point in our DFT code, 4 runs (281 atoms): 29 to 81 s each on 16 vCPUs (AMD EPYC, Intel Xeon).", "r²SCAN relaxation of a reaction's end in our DFT code, 9 runs (279 to 281 atoms): 83 to 153 s each on 16 vCPUs (AMD EPYC, Intel Xeon, Intel Xeon 6975P-C).", "r²SCAN elastic band in our DFT code, 3 runs (281 atoms): 1,191 to 4,288 s each on 16 vCPUs (Intel Xeon).", "HSE06 relaxation in our DFT code (280 atoms): 263 s on 16 vCPUs (AMD EPYC).", "HSE06 single point with a search for lower states in our DFT code (280 atoms): 31 s on one H200.", "HSE06 relaxation of a reaction's end in our DFT code, 2 runs (279 to 281 atoms): 17 to 20 s each on one H100.", "HSE06 relaxation of a reaction's end in our DFT code (281 atoms): 475 s on 16 vCPUs (Intel Xeon).", "HSE06 elastic band in our DFT code (281 atoms): 3,816 s on 32 vCPUs (Intel Xeon).", "HSE06 single point with a search for lower states in our DFT code, 4 runs (279 to 281 atoms): 30 to 37 s each on one H100.", "HISS single point with a search for lower states in our DFT code, 4 runs (279 to 281 atoms): 44 to 53 s each on one H100.", "HISS single point with a search for lower states in our DFT code (280 atoms): 70 s on one H200.", "RPBE single point with a search for lower states in our DFT code, 5 runs (279 to 281 atoms): 58 to 254 s each on 16 vCPUs (AMD EPYC, Intel Xeon).", "r²SCAN+rVV10 single point with a search for lower states in our DFT code, 5 runs (279 to 281 atoms): 112 to 195 s each on 16 vCPUs (AMD EPYC, AMD EPYC 9755, Intel Xeon, Intel Xeon 6975P-C).", "r²SCAN displacements of hydrogen in our DFT code, 3 runs (281 atoms): 237 to 272 s each on 16 vCPUs (AMD EPYC)."]}